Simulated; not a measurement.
{"formula": "Rb3ScF6", "space_group": "Fm-3m", "property": "lattice thermal conductivity", "of": {"temperature_K": 300}, "method": {"name": "harmonic phonons by finite displacements in r²SCAN", "program": "Our DFT code for the forces and phonopy 4.13 for the interpolation, with our own scripts for the force constants and sums", "known_error": "In our tests of r²SCAN, 11 of 136 crystals with a measured structure had an imaginary mode, and in 7 crystals whose lowest mode was at 20i to 73i cm⁻¹, VASP's lay within 9 cm⁻¹ of it."}, "notes": ["The remaining notes are on the crystal's structure and ground state.", "The gap of a halide in r²SCAN is typically 25 to 35% too narrow, by our tests."], "caution": "Some of these results are doubtful; see the notes after them.", "values": {"conductivity_W_per_m_K": null}, "structure": {"cell": {"a": 9.254}, "sites": [["Rb", "4a", 0, 0, 0], ["Rb", "8c", 0.25, 0.25, 0.25], ["Sc", "4b", 0.5, 0.5, 0.5], ["F", "24e", 0.2828, 0, 0]], "relaxed_in": "r²SCAN", "starting_structure": "a calculated one from the Open Quantum Materials Database"}, "ground_state": {"method": "r²SCAN", "program": "our DFT code", "energy_above_hull_meV_per_atom": 30, "magnetic_order": "none"}, "notes_on_the_results": {"notes": ["No conductivity was calculated, since the Boltzmann equation needs every phonon to be real.", "There are imaginary modes at 8 of the 8 wavevectors that were calculated. The lowest calculated mode is 90i cm⁻¹ at Γ. It has 100% of its kinetic energy on F. F moves furthest. So the crystal would distort at 0 K, unless zero-point motion prevents it. Heat can make such a structure stable, which harmonic phonons can't show.", "The remaining notes are on the crystal's structure and ground state.", "The crystal lies 30 meV per atom above another structure of this formula, one built by analogy with a form of Na₃ScF₆, in space group P2_1/c."]}, "run_times": {"this_property": ["Our DFT code, r²SCAN single point, 13 runs: from 9 s (10 atoms, 4×4×4 k-mesh) to 34 s (20 atoms, 32 k-points) on 4 vCPUs (AMD EPYC), summing to 5.8 min.", "Our DFT code, r²SCAN single point, 27 runs (40 atoms, 16 k-points): 16 to 24 s each on 16 vCPUs (AMD EPYC), summing to 8.9 min.", "Our DFT code, r²SCAN DFPT permittivity and Born charges with their ground state (10 atoms, 4×4×4 k-mesh, further k-points of its own for the field's response): 22 s on 4 vCPUs (AMD EPYC).", "phonopy, phonon spectrum and thermal properties from given force constants (10 atoms): 3 s on 4 vCPUs (AMD EPYC).", "phonopy, phonon density of states from given force constants (10 atoms): 4 s on 4 vCPUs (AMD EPYC).", "Together these used 2.8 vCPU-hours."]}}